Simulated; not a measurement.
{"formula": "BaZn2O3", "space_group": "Immm", "property": "point defect", "of": {"defect": "O vacancy", "site": ["O", "4j", 0.5, 0, 0.2146]}, "method": {"name": "r²SCAN supercell at one k-point, searched from several starting structures in PBEsol, corrected for its size, and set against HSE06's band edges", "program": "VASP 6.6.1, with our DFT code for the band edges and the permittivity, and pydefect 0.10.1 for the correction", "known_error": "Seven anion vacancies' levels were 0.6 eV from measured ones on average; formation energies were 0.5 eV off for Schottky and Frenkel pairs, nearly all in halides, and a like calculation of neutral oxygen vacancies was 0.8 eV off."}, "notes": ["The remaining notes are on the crystal's structure and ground state.", "The gap of an oxide of Zn, Cd, In or tetravalent Sn in r²SCAN is often half the real one."], "caution": "Some of these results are doubtful; see the notes after them.", "values": {"host_band_gap_eV": 3.15, "stable_charges": [2, 0], "further_charges_may_be_stable": true, "transition_levels": [{"charges": "+2/0", "above_valence_band_eV": 2.41, "below_conduction_band_eV": 0.74}], "formation_energy_with_fermi_level_at_valence_band_top_eV": {"+2": -3.38, "+1": -0.82, "0": 1.45}, "formation_energy_with_fermi_level_in_mid_gap_eV": -0.23, "growth_for_these_energies": {"favours_the_defect": "most", "chemical_potentials_from_elements_at_0_K_eV": {"O": -3.24}, "in_equilibrium_with": ["the phases into which the crystal would decompose, in its place", "solid ZnO from the Materials Project", "solid BaZnO₂ from the Materials Project", "solid BaZn₁₃ from the Materials Project"]}, "opposite_growth": {"chemical_potentials_from_elements_at_0_K_eV": {"O": -1.1}, "in_equilibrium_with": ["the phases into which the crystal would decompose, in its place", "O₂ gas at 1000 K and 1 bar"], "adds_to_formation_energy_eV": 2.14}, "capture_of_a_carrier": {"charge_before": 0, "captures": "hole", "zero_phonon_line_eV": 2.27, "relaxation_energy_eV": 1.12, "mean_phonon_energy_meV": 35, "huang_rhys_factor": 31.9, "classical_barrier_to_nonradiative_capture_eV": 0.29, "emission_peak_if_radiative_eV": 1.15, "emission_width_at_300_K_eV": 0.61}}, "structure": {"cell": {"a": 3.531, "b": 4.31, "c": 10.47}, "sites": [["Ba", "2a", 0, 0, 0], ["Zn", "4i", 0, 0, 0.3111], ["O", "2c", 0.5, 0.5, 0], ["O", "4j", 0.5, 0, 0.2146]], "relaxed_in": "r²SCAN", "starting_structure": "a calculated one from the Alexandria database"}, "ground_state": {"method": "r²SCAN", "program": "our DFT code", "energy_above_hull_meV_per_atom": 23, "magnetic_order": "none"}, "notes_on_the_results": {"notes": ["Charges from +2 to 0 were calculated, in a supercell of 54 atoms whose images lie 9.9 Å apart. There, at one mean-value k-point, away from Γ, VASP relaxed eight defect structures with PBEsol, and then, with r²SCAN, the best at each charge that the defect held. A relaxation stops, often at its first step in the second functional, once it is predicted to gain under 4 meV more in the first or 8 meV in the second, and that gain is counted. One that runs out of steps may have up to 50 meV left. The size correction (after Kumagai and Oba) uses a static permittivity of 16 to 39 by axis. Of two sites it is on the one that is lowest at a charge of +2, by 0.87 eV in PBEsol. Its other charges were started only there, and on another site its levels may differ.", "Aligned by the mean electrostatic potential, HSE06's valence-band top lies 0.84 eV below r²SCAN's, and its conduction-band bottom 0.24 eV above r²SCAN's, whose gap is 2.07 eV with the supercell's settings. Unless it is said below, a deep level stays put while those edges move, so its depth changes by that edge's shift.", "The level (+2/0) takes more than one electron at once (negative U), and there the charge +1 lies 0.15 eV higher.", "At a charge of +2, its 4 nearest Zn (at first 2.03 to 2.17 Å away) move about 0.2 Å outwards. At a charge of 0, its 4 nearest Zn (at first 2.03 to 2.17 Å away) move by up to 0.2 Å inwards.", "These energies put the crystal 23 meV per atom above its competing phases of other formulas, which is within the functional's error, so it is taken as level with them, which narrows the chemical potentials' range or fixes them.", "At a charge of 0 the defect can capture a hole from the valence-band top, which frees 2.27 eV. The atoms then move, by 4.2 amu^½ Å in mass-weighted distance, and give 1.12 eV to phonons, so the emission peaks at 1.15 eV. Of that relaxation, 0.36 eV is the correction for the cell's size, mostly for the ions' polarisation beyond it. The motion and its forces are only those within the cell. By the forces that set off that motion, the phonons' mean energy is 35 meV, and so the Huang–Rhys factor is 32. That makes the band 0.47 eV wide at half its height in the cold, and 0.61 eV at 300 K. The two states' parabolas cross 0.29 eV up, which is the classical barrier to capture without light. Any error in HSE06's gap passes into these energies. This capture is at the level (+1/0), 2.27 eV above the valence-band top and 0.89 eV below the conduction-band bottom. That isn't among the levels above, since the state at a charge of +1 misses being stable by 0.15 eV where it comes nearest. In that state, with one unpaired electron and 61% of the atoms' spin on four O and two Zn, its 4 nearest Zn (at first 2.03 to 2.17 Å away) move about 0.05 Å outwards. Stiff modes rule the phonons' mean energy, so the Huang–Rhys factor is a lower bound. In our tests in GaN, this method's emission peaks were 0.15 to 0.9 eV too low.", "No run was made at a negative charge, since the search stops where PBEsol shows no level of the defect's own for more electrons, so such a state isn't ruled out.", "O₂ is taken as no richer than at 1000 K and 1 bar, and all else is at 0 K. With the Fermi level less than 1.69 eV above the valence-band top its energy is below zero, so it would form until it had pushed the Fermi level back.", "HSE06 often makes so wide a gap too narrow, by a few tenths of an eV or, in the widest, by over 2 eV, so levels may lie further from one edge or both than is given, and one just inside the true gap may be missed. The edges' error also passes into the formation energies of charged states, and of those with a shallow or localised carrier."]}, "run_times": {"this_property": ["Our DFT code, r²SCAN single point (6 atoms, 128 k-points): 3 s on 4 vCPUs (AMD EPYC 9R14).", "Our DFT code, HSE06 single point (6 atoms, 128 k-points): 16 s on 16 vCPUs (AMD EPYC).", "Our DFT code, r²SCAN single point with band energies (6 atoms, 243 k-points, bands at 4 k-points): 7 s on 4 vCPUs (Intel Xeon).", "Our DFT code, r²SCAN DFPT Γ-point phonons, permittivity and Born charges with their ground state (6 atoms, 200 k-points, further k-points of its own for the field's response): 15 s on 16 vCPUs (AMD EPYC).", "pydefect, finite-size charge corrections, 9 runs: 2 to 3 s each on 4 vCPUs, summing to 20 s.", "Its runs, timed or not, include those on the perfect crystal, and any on an element, but not those behind its hull of competing phases."]}}